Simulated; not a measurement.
{"material": "amorphous Zr₀.₉Ta₀.₁O₂.₀₅ on AlGaAs₂", "family": "amorphous insulators on silicon, germanium and other cubic channels", "design": {"channel": "AlGaAs2", "host": "Zr", "guest": "Ta", "share": 0.1, "nitrogen": 0}, "what": "one cell of amorphous Zr₀.₉Ta₀.₁O₂.₀₅", "formula": "Ta4Zr31O72", "method": "Quenched from the melt with the learned potential PET-MAD, which also gave the vibrations, and relaxed with its cell in r²SCAN (our DFT code). The gap with vibrations is from one snapshot, so its difference from the gap at rest is noisy. A gap is at Γ. It passes over one filled level for every 20 anions, and up to as many empty ones that are spread over fewer than ten atoms. The optical permittivity is from r²SCAN in VASP.", "check_against_measurements": {"summary": "This method failed its check, against internal photoemission from one group on 12 channels and photoemission from seven groups on silicon. Between channels, a change in the insulator's conduction edge over the channel's valence edge was 0.68 eV off (root mean square), where 0.5 was allowed and predicting no change gives 0.70. A change of insulator was 0.69 eV off for electrons, against 0.64, and 0.87 for holes, against 0.92. Without silica, both were about twice as far off as predicting no change. Against internal photoemission, the conduction edges of insulators other than silica lay 0.5 eV too low on silicon, on average, and 0.5 eV too high on germanium. Barriers for holes were 0.7 eV too high on average, and Al₂O₃'s and HfO₂'s on silicon 0.9 to 2.3 eV too high. Nine of the alloy channels weren't compared, SiGe among them. The channel's gap, which the barrier for electrons subtracts, is unchecked, as are the density, the permittivity and the bonds.", "properties": {}}, "caveats": ["By our own rule, a cell is partly crystallised if its cations' strongest Bragg peak is over half a perfect crystal's. Glassy ones have 0.15 to 0.4 of it, and some lie between.", "The hybrid's gaps of these glasses can miss those of real films by about 2 eV either way. Silica's is 9.9 eV against a measured 8.9 (Afanas'ev and Stesmans, 2000)."], "quench_ps": 13.8, "partly_crystallised": false, "density_g_cm3": 5.773, "optical_permittivity_zz": 4.549, "gap_ev": {"r2scan": 3.96, "hse06": 5.003, "dielectric_dependent_pbe0": 5.49, "dielectric_dependent_pbe0_with_vibrations": 5.074}, "cations": {"Ta": {"anions_around": 6.0, "median_bond_angstrom": 1.981}, "Zr": {"anions_around": 6.774, "median_bond_angstrom": 2.146}}, "largest_force_left_ev_angstrom": 0.029, "structure_from_learned_potential": {"lattice_angstrom": [[11.107, 0.0, 0.0], [0.0, 11.107, 0.0], [0.0, 0.0, 11.107]], "sites_fractional": [["O", 0.0084, 0.9834, 0.332], ["Zr", 0.9977, 0.7894, 0.3252], ["O", 0.048, 0.6526, 0.2022], ["O", 0.7804, 0.503, 0.465], ["Zr", 0.4173, 0.7108, 0.7699], ["Zr", 0.2195, 0.2915, 0.6435], ["Zr", 0.449, 0.5571, 0.5179], ["Zr", 0.4492, 0.2684, 0.4651], ["Zr", 0.9606, 0.4902, 0.5124], ["Zr", 0.3979, 0.002, 0.6802], ["O", 0.3604, 0.3961, 0.5623], ["O", 0.4624, 0.4991, 0.1549], ["O", 0.2145, 0.3851, 0.8046], ["O", 0.6891, 0.0296, 0.8607], ["O", 0.6432, 0.3304, 0.7937], ["O", 0.2453, 0.0659, 0.2815], ["O", 0.9651, 0.6052, 0.6593], ["Zr", 0.448, 0.692, 0.2099], ["O", 0.1638, 0.8272, 0.3965], ["O", 0.1449, 0.5658, 0.9607], ["O", 0.5407, 0.6514, 0.3773], ["O", 0.2096, 0.4071, 0.197], ["O", 0.3167, 0.9467, 0.5219], ["Zr", 0.5518, 0.4852, 0.8604], ["O", 0.8485, 0.058, 0.1159], ["O", 0.0619, 0.2048, 0.2053], ["O", 0.2268, 0.8351, 0.9615], ["O", 0.8218, 0.2105, 0.309], ["O", 0.4358, 0.0226, 0.0025], ["O", 0.5552, 0.4252, 0.4273], ["O", 0.3884, 0.5767, 0.9001], ["O", 0.4494, 0.7962, 0.0529], ["Zr", 0.7158, 0.9453, 0.5103], ["Zr", 0.1683, 0.0112, 0.4304], ["Zr", 0.6513, 0.1569, 0.7258], ["O", 0.639, 0.6935, 0.1715], ["O", 0.7199, 0.9727, 0.3348], ["O", 0.8141, 0.7204, 0.3209], ["O", 0.4054, 0.2294, 0.1286], ["Zr", 0.9493, 0.1629, 0.6376], ["O", 0.0454, 0.6348, 0.4354], ["Zr", 0.1127, 0.555, 0.7736], ["O", 0.6783, 0.2157, 0.0712], ["O", 0.5922, 0.6863, 0.8909], ["O", 0.965, 0.992, 0.754], ["O", 0.8996, 0.6589, 0.9867], ["O", 0.0045, 0.4314, 0.3316], ["Zr", 0.1451, 0.9225, 0.8206], ["Ta", 0.7003, 0.1141, 0.2036], ["O", 0.0087, 0.9189, 0.9698], ["O", 0.2622, 0.0716, 0.808], ["Zr", 0.068, 0.7381, 0.0311], ["Zr", 0.3124, 0.9179, 0.1144], ["O", 0.6691, 0.4452, 0.0058], ["O", 0.5886, 0.2204, 0.2985], ["Zr", 0.7478, 0.8398, 0.1847], ["Zr", 0.9526, 0.7881, 0.6627], ["O", 0.2221, 0.0836, 0.0673], ["Zr", 0.8668, 0.0306, 0.908], ["O", 0.1085, 0.4209, 0.5902], ["O", 0.7544, 0.5357, 0.813], ["Zr", 0.7234, 0.3238, 0.4317], ["Zr", 0.8001, 0.3764, 0.889], ["O", 0.3809, 0.8437, 0.2655], ["O", 0.9755, 0.4199, 0.8258], ["O", 0.1032, 0.1522, 0.5387], ["Zr", 0.6967, 0.5851, 0.3182], ["Zr", 0.9271, 0.3256, 0.213], ["O", 0.3161, 0.2708, 0.3471], ["O", 0.4347, 0.7356, 0.5823], ["Ta", 0.2463, 0.2264, 0.1969], ["O", 0.2513, 0.6274, 0.6816], ["O", 0.4802, 0.1453, 0.7918], ["O", 0.5113, 0.5553, 0.6947], ["Zr", 0.5613, 0.3518, 0.1306], ["Zr", 0.1654, 0.5549, 0.2973], ["O", 0.5718, 0.0026, 0.6063], ["Ta", 0.069, 0.2969, 0.9108], ["Zr", 0.2995, 0.4853, 0.0334], ["Zr", 0.2536, 0.7683, 0.5447], ["O", 0.8576, 0.8355, 0.517], ["O", 0.3528, 0.1688, 0.5852], ["O", 0.9245, 0.8432, 0.1616], ["O", 0.7309, 0.4182, 0.2439], ["Zr", 0.0356, 0.0194, 0.1441], ["O", 0.2761, 0.6288, 0.1577], ["O", 0.139, 0.8665, 0.1636], ["Zr", 0.5676, 0.8996, 0.9563], ["O", 0.7448, 0.8435, 0.9942], ["O", 0.2912, 0.8476, 0.7274], ["O", 0.0635, 0.7423, 0.8191], ["O", 0.2141, 0.2996, 0.0092], ["Ta", 0.7679, 0.6925, 0.8885], ["O", 0.8361, 0.2027, 0.8015], ["O", 0.9322, 0.3517, 0.032], ["O", 0.496, 0.8781, 0.7935], ["O", 0.8777, 0.3079, 0.5458], ["O", 0.0098, 0.1456, 0.9637], ["O", 0.6178, 0.2356, 0.5508], ["O", 0.1033, 0.8738, 0.6155], ["Zr", 0.3659, 0.1719, 0.9395], ["O", 0.8001, 0.7978, 0.7641], ["O", 0.7935, 0.0765, 0.595], ["O", 0.0777, 0.2185, 0.7557], ["O", 0.6199, 0.9774, 0.1366], ["O", 0.2976, 0.6095, 0.4204], ["O", 0.4494, 0.3565, 0.9564]]}, "structure_after_r2scan": {"lattice_angstrom": [[11.225, -0.069, 0.185], [-0.069, 11.002, -0.179], [0.185, -0.179, 10.961]], "sites_fractional": [["O", 0.0139, 0.9881, 0.336], ["Zr", 0.9909, 0.7958, 0.3345], ["O", 0.0456, 0.6546, 0.2062], ["O", 0.7795, 0.5074, 0.4663], ["Zr", 0.407, 0.711, 0.7744], ["Zr", 0.2159, 0.2902, 0.6376], ["Zr", 0.4447, 0.5571, 0.5193], ["Zr", 0.4491, 0.2647, 0.4615], ["Zr", 0.9554, 0.4883, 0.5195], ["Zr", 0.4028, 0.9988, 0.6755], ["O", 0.3581, 0.395, 0.5622], ["O", 0.4609, 0.4985, 0.1597], ["O", 0.2106, 0.3853, 0.8031], ["O", 0.6879, 0.0282, 0.8583], ["O", 0.6471, 0.3272, 0.7948], ["O", 0.2509, 0.0635, 0.2769], ["O", 0.9583, 0.6012, 0.6702], ["Zr", 0.4497, 0.6946, 0.2085], ["O", 0.1621, 0.8242, 0.3948], ["O", 0.1447, 0.5654, 0.9613], ["O", 0.5369, 0.6525, 0.3761], ["O", 0.212, 0.4102, 0.2026], ["O", 0.3229, 0.9434, 0.5143], ["Zr", 0.5559, 0.488, 0.8578], ["O", 0.8478, 0.0558, 0.1177], ["O", 0.0618, 0.2067, 0.2093], ["O", 0.2297, 0.8318, 0.9558], ["O", 0.8159, 0.2112, 0.3119], ["O", 0.4387, 0.0229, 0.0017], ["O", 0.5563, 0.4263, 0.43], ["O", 0.3939, 0.579, 0.9065], ["O", 0.4492, 0.7949, 0.0503], ["Zr", 0.7225, 0.9353, 0.5065], ["Zr", 0.1755, 0.0095, 0.4296], ["Zr", 0.6537, 0.1534, 0.7242], ["O", 0.6416, 0.6939, 0.1686], ["O", 0.7205, 0.9745, 0.3334], ["O", 0.8036, 0.7297, 0.3263], ["O", 0.4016, 0.233, 0.1268], ["Zr", 0.9473, 0.1622, 0.6368], ["O", 0.0375, 0.6427, 0.4486], ["Zr", 0.109, 0.5525, 0.7719], ["O", 0.6834, 0.2166, 0.0691], ["O", 0.6029, 0.6887, 0.8961], ["O", 0.9612, 0.9868, 0.753], ["O", 0.8979, 0.6587, 0.9842], ["O", 0.0048, 0.4347, 0.3349], ["Zr", 0.1448, 0.9251, 0.8215], ["Ta", 0.6973, 0.116, 0.2024], ["O", 0.0102, 0.918, 0.9711], ["O", 0.2641, 0.0724, 0.8076], ["Zr", 0.0667, 0.7384, 0.032], ["Zr", 0.3131, 0.9179, 0.1143], ["O", 0.6658, 0.4484, 0.0078], ["O", 0.5813, 0.2202, 0.2967], ["Zr", 0.7507, 0.8413, 0.1819], ["Zr", 0.961, 0.7869, 0.6567], ["O", 0.2209, 0.0835, 0.065], ["Zr", 0.8633, 0.0256, 0.9105], ["O", 0.1049, 0.423, 0.5928], ["O", 0.7545, 0.5298, 0.8099], ["Zr", 0.7201, 0.3278, 0.4373], ["Zr", 0.7995, 0.3738, 0.8938], ["O", 0.3783, 0.846, 0.2667], ["O", 0.9742, 0.4161, 0.8286], ["O", 0.1029, 0.1543, 0.5345], ["Zr", 0.6934, 0.5865, 0.318], ["Zr", 0.9255, 0.3262, 0.2169], ["O", 0.3099, 0.2702, 0.3527], ["O", 0.4348, 0.7357, 0.5836], ["Ta", 0.2437, 0.2284, 0.1997], ["O", 0.2522, 0.626, 0.6837], ["O", 0.4824, 0.1424, 0.7874], ["O", 0.5095, 0.5565, 0.6954], ["Zr", 0.5574, 0.3521, 0.1283], ["Zr", 0.1618, 0.5631, 0.3005], ["O", 0.5772, 0.9932, 0.6023], ["Ta", 0.0686, 0.2957, 0.9124], ["Zr", 0.2976, 0.4854, 0.0322], ["Zr", 0.2572, 0.7689, 0.5417], ["O", 0.8803, 0.8457, 0.5086], ["O", 0.3522, 0.1651, 0.5829], ["O", 0.9268, 0.8437, 0.1659], ["O", 0.7319, 0.4173, 0.2445], ["Zr", 0.0366, 0.0194, 0.1434], ["O", 0.2769, 0.6312, 0.1592], ["O", 0.1398, 0.8682, 0.1614], ["Zr", 0.5718, 0.8971, 0.954], ["O", 0.7548, 0.8512, 0.9866], ["O", 0.2917, 0.8504, 0.724], ["O", 0.0646, 0.7433, 0.8152], ["O", 0.2121, 0.3, 0.0081], ["Ta", 0.7741, 0.6913, 0.8805], ["O", 0.8367, 0.199, 0.8045], ["O", 0.9323, 0.352, 0.0364], ["O", 0.4938, 0.8746, 0.794], ["O", 0.8727, 0.3088, 0.551], ["O", 0.0098, 0.1429, 0.9637], ["O", 0.6129, 0.2329, 0.5501], ["O", 0.111, 0.8799, 0.6178], ["Zr", 0.3666, 0.1698, 0.9374], ["O", 0.8006, 0.7917, 0.7496], ["O", 0.7938, 0.0741, 0.5917], ["O", 0.0771, 0.214, 0.7541], ["O", 0.6198, 0.9749, 0.1368], ["O", 0.2946, 0.6096, 0.4231], ["O", 0.449, 0.3573, 0.9523]]}, "run_times": ["r²SCAN and HSE06 on the channel's crystal in our DFT code (8 atoms): 41 s on 16 vCPUs (AMD EPYC).", "melt, quench and vibrations of the glass with PET-MAD, 6 runs (107 atoms): 2,308 to 2,404 s each on 4 vCPUs (AMD EPYC).", "r²SCAN relaxation of the glass in our DFT code, 6 runs (107 atoms): 113 to 614 s each on 16 vCPUs (AMD EPYC, Intel Xeon).", "levels of the glass in our DFT code, once with HSE06 and twice with dielectric-dependent PBE0, 6 runs (107 atoms): 336 to 632 s each on 16 vCPUs (AMD EPYC, Intel Xeon).", "melt and quench of the insulator on the channel with PET-MAD, 10 runs (225 atoms): 626 to 1,430 s each on 16 vCPUs (AMD EPYC, Intel Xeon).", "r²SCAN relaxation of the stack in our DFT code, 10 runs (225 atoms): 174 to 459 s each on 16 vCPUs (AMD EPYC, Intel Xeon)."]}